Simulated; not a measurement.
{"formula": "Ag2GaBSe4", "space_group": "I-4", "property": "refractive index and optical absorption", "method": {"name": "r²SCAN by independent particles, moved to HSE06's gap, without excitons, local fields, phonons or spin–orbit coupling", "program": "dft", "known_error": "In our tests on 54 crystals with direct gaps over 1.2 eV, it missed the refractive index measured below the gap by 3% on average, while Abbe numbers were about a quarter too high, and absorption near the edge was often only half the measured."}, "notes": ["The onsets share the error of HSE06's gap. In our tests on 80 compounds of Cu or Ag, HSE06 missed the measured gap by 0.35 eV on average, and was usually too narrow.", "The remaining notes are on the crystal's structure and ground state.", "r²SCAN puts Cu's and Ag's filled d levels too high, so such a compound's gap is typically 0.6 to 1.1 eV too narrow, and can close."], "caution": "Some of these results are doubtful; see the notes after them.", "structure": {"cell": {"a": 5.881, "c": 10.16}, "sites": [["Ag", "2a", 0, 0, 0], ["Ag", "2c", 0, 0.5, 0.25], ["Ga", "2b", 0, 0, 0.5], ["B", "2d", 0, 0.5, 0.75], ["Se", "8g", 0.1934, 0.2787, 0.6365]], "relaxed_in": "r²SCAN", "starting_structure": "a calculated one from the Alexandria database"}, "values": {"refractive_index_at_long_wavelengths": 2.73, "electronic_permittivity": 7.43, "refractive_index_at_589_nm": 3.05, "refractive_index_at_589_nm_by_polarisation": {"across c": 3.06, "along c": 3.03}, "birefringence_at_long_wavelengths": 0.061, "birefringence_at_589_nm": 0.029, "abbe_number": null, "onset_of_direct_absorption_at_1_per_μm_eV": 2.1, "onset_above_band_gap_eV": 0.16, "onset_of_direct_absorption_at_10_per_μm_eV": 3.02, "direct_absorption_at_589_nm_per_μm": 1.0, "efficiency_of_an_ideal_solar_cell_0.5_μm_thick_by_direct_absorption_percent": 19.6}, "ground_state": {"method": "r²SCAN", "program": "dft", "energy_above_hull_meV_per_atom": 29, "magnetic_order": "none"}, "notes_on_the_results": {"notes": ["Every transition is moved up by 0.57 eV, which makes the least direct gap 1.94 eV, as in HSE06. That is also its band gap.", "The transition across r²SCAN's least direct gap, at Γ, is allowed: its Kane energy 2|p|²/m is 3.1 eV, as a mean over polarisations (0.00 across c and 9.3 along c).", "Some polarisation reaches 1 per μm at 1.96 eV, and at 2.25 eV all of them do, a spread of 0.29 eV. By axis, it is first reached at 2.25 eV across c and 1.96 eV along c.", "Up to 9 eV, the mean ε₂, smoothed, has peaks of 7.7 at 3.3 eV, 8.7 at 4.4 eV and 8.9 at 5.7 eV.", "Light of 589 nm lies above the direct gap, so the index there is the real part of a complex one, which we haven't tested and which can change fast with the wavelength. The mean index rises by 0.2345 from 656 to 486 nm, for an Abbe number of 8.8, which doesn't count, since the crystal absorbs at or near those wavelengths.", "Sunlight (AM1.5G) offers 16.0 mA/cm² above the band gap of 1.94 eV, of which a film 500 nm thick on a mirror, with no reflection at its front, absorbs 13.0. With only the radiative loss of a perfect absorber with that gap, a film's efficiency would be 19.6%."]}, "run_times": {"this_property": ["HSE06 single point with band energies (8 atoms, 5×5×5 k-mesh, bands at 1 k-point): 34 s on 16 vCPUs (AMD EPYC).", "r²SCAN single point with independent-particle optics, 2 runs (8 atoms, 5×5×5 k-mesh): 12 s (1 k-point for the optics, 13 empty bands) and 1.8 min (34 empty bands) on 4 vCPUs (AMD EPYC).", "Together these used 17 vCPU-minutes."]}}